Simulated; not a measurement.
{"material": "amorphous Co₇₇Si₁₃P₁₀", "nominal_atomic_percent": {"Co": 77.0, "P": 10.0, "Si": 13.0}, "how_its_cells_were_made": "The learned potential PET-OMat-S 1.0 cooled 4 melts of about 100 atoms (starting temperature 1500 to 1800 K) at 17 to 20 K/ps, with its pressure corrected to DFT's, to 45% of their starting temperature, and then to 300 K in a few ps. VASP, in r²SCAN at one k-point, with collinear spin from a ferromagnetic start, then relaxed each glass's atoms and volume at 0 K. So fast a quench leaves more disorder than a real glass has, and the composition may really crystallise or unmix.", "cell": "Number 1 of 4. One cell's values scatter about the glass's.", "atoms_in_the_cell": {"Co": 76, "P": 10, "Si": 13}, "structure": {"method": "A learned potential's quench, relaxed in r²SCAN by VASP.", "cubic_cell_side_angstrom": 10.257, "positions_angstrom": {"Co": [[7.22, 5.87, 8.24], [8.43, 2.93, 3.61], [0.65, 3.72, 3.5], [2.07, 7.46, 1.65], [0.96, 4.9, 8.71], [2.6, 5.29, 3.56], [8.78, 9.02, 6.6], [1.39, 2.79, 0.12], [9.58, 1.18, 9.94], [7.69, 2.21, 1.11], [5.36, 5.56, 6.52], [7.46, 6.67, 3.28], [3.75, 5.77, 1.61], [4.25, 7.96, 0.66], [3.26, 5.3, 7.82], [6.27, 1.9, 7.27], [7.25, 4.69, 0.2], [3.57, 4.09, 10.24], [9.51, 0.64, 2.25], [5.95, 6.24, 1.46], [2.83, 9.6, 7.08], [6.02, 7.73, 7.31], [4.06, 3.2, 6.84], [4.52, 1.98, 9.07], [4.18, 9.87, 9.46], [8.06, 2.99, 8.57], [2.69, 6.37, 9.88], [10.1, 7.09, 2.21], [4.44, 1.09, 5.47], [8.16, 7.18, 0.85], [9.74, 6.72, 7.35], [9.27, 4.82, 5.08], [10.16, 9.64, 4.49], [9.5, 3.71, 10.1], [1.06, 5.13, 1.07], [7.81, 9.76, 0.33], [2.19, 0.17, 4.6], [5.34, 3.49, 4.83], [6.27, 8.45, 1.96], [0.93, 3.46, 6.0], [1.98, 0.96, 8.75], [1.73, 7.28, 7.91], [1.88, 7.85, 4.14], [1.58, 1.56, 2.62], [5.1, 6.0, 9.47], [6.69, 4.23, 2.51], [9.61, 7.35, 4.75], [8.85, 2.34, 6.13], [7.18, 4.07, 6.56], [7.68, 6.57, 5.98], [5.08, 5.67, 3.79], [8.47, 8.11, 8.86], [2.16, 8.86, 9.86], [3.52, 7.2, 6.12], [0.28, 2.51, 8.1], [4.1, 7.7, 3.03], [1.37, 5.91, 5.9], [6.38, 9.88, 5.94], [0.47, 7.13, 9.94], [5.38, 9.87, 3.59], [5.67, 7.67, 4.93], [5.68, 3.97, 8.58], [6.13, 1.92, 3.13], [3.44, 1.74, 0.91], [5.48, 0.46, 1.04], [3.17, 9.7, 1.98], [8.97, 4.9, 2.12], [6.28, 8.01, 9.76], [2.82, 2.89, 4.53], [0.28, 9.33, 8.47], [4.35, 3.6, 2.59], [8.59, 8.76, 2.75], [8.1, 0.48, 4.36], [10.0, 9.04, 0.61], [6.83, 9.77, 8.26], [0.47, 0.59, 6.56]], "P": [[7.09, 4.92, 4.55], [0.53, 5.83, 3.77], [6.81, 1.9, 5.23], [2.33, 3.55, 2.02], [3.86, 9.0, 4.96], [7.31, 0.31, 2.33], [4.84, 0.26, 7.51], [7.68, 8.52, 4.74], [2.55, 3.19, 8.5], [3.46, 4.89, 5.51]], "Si": [[1.35, 0.51, 0.63], [3.88, 1.35, 3.16], [5.54, 3.04, 0.72], [8.73, 0.76, 7.82], [9.09, 5.76, 9.53], [0.89, 8.48, 6.2], [9.39, 4.43, 7.3], [0.95, 9.33, 2.6], [9.9, 2.75, 1.76], [0.1, 1.69, 4.45], [3.93, 7.78, 8.38], [2.45, 1.62, 6.49], [6.76, 1.39, 9.49]]}}, "density": {"method": "The volume that VASP's r²SCAN gave after the learned potential's quench.", "known_error": "Against 31 measured amorphous metals it was 3% high on average, and its root-mean-square error in a change was 9%.", "g_per_cm3": 7.93}}